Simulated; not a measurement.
{"formula": "C6H6CaCl2N2O", "space_group": "Pc", "property": "electric field gradients and quadrupole couplings", "method": {"name": "r²SCAN+rVV10", "program": "dft", "known_error": "In our tests on 74 crystals, 83 quadrupole couplings of various elements lay typically 10% from the measured ones, and within 25% four times in five, though small ones can be far off."}, "notes": ["The gradients are for atoms at rest. Vzz is the tensor's principal value of largest size. A coupling is the size of eQVzz/h, for the isotope's tabulated quadrupole moment Q (Stone, IAEA, INDC(NDS)-0833, 2021). A site's number counts its element's sites in the structure's order.", "Our tests had no ²H, and no ¹⁴N in a molecule. Where water or a CH₃, NH₃ or NH₄ group turns, a measured coupling is an average, and can be far smaller.", "The remaining notes are on the crystal's structure and ground state.", "The gap in r²SCAN+rVV10 is typically 20 to 30% too narrow, by our tests."], "structure": {"cell": {"a": 3.883, "b": 8.152, "c": 14.905, "beta": 98.07}, "sites": [["Ca", "2a", 0.004, 0.073, -0.0036], ["C", "2a", -0.0424, 0.4516, 0.3148], ["C", "2a", 0.0192, 0.2203, 0.7849], ["C", "2a", 0.0512, 0.4973, 0.7328], ["C", "2a", 0.0762, 0.3296, 0.7166], ["C", "2a", 0.152, 0.2593, 0.6295], ["C", "2a", 0.9078, 0.4307, 0.8789], ["O", "2a", 0.0848, 0.1125, 0.6121], ["N", "2a", 0.2874, 0.3566, 0.5717], ["N", "2a", 0.9439, 0.2692, 0.8654], ["H", "2a", 0.0411, 0.0894, 0.7742], ["H", "2a", 0.0942, 0.4123, 0.1823], ["H", "2a", 0.3587, 0.4747, 0.5855], ["H", "2a", 0.3495, 0.304, 0.5141], ["H", "2a", 0.8371, 0.4655, 0.9442], ["H", "2a", 0.9245, 0.3229, 0.3291], ["Cl", "2a", 0.4656, 0.1037, 0.4114], ["Cl", "2a", 0.5446, 0.2603, 0.0727]], "relaxed_in": "r²SCAN+rVV10", "starting_structure": "a measured one from the Crystallography Open Database"}, "values": {"sites": {"Ca": {"Vzz_1e21_V_per_m2": -2.26, "asymmetry": 0.34, "isotope": "43Ca", "quadrupole_coupling_size_MHz": 2.23, "highest_NQR_line_MHz": 0.472}, "C1": {"Vzz_1e21_V_per_m2": 3.27, "asymmetry": 0.1}, "C2": {"Vzz_1e21_V_per_m2": 3.53, "asymmetry": 0.63}, "C3": {"Vzz_1e21_V_per_m2": 4.13, "asymmetry": 0.1}, "C4": {"Vzz_1e21_V_per_m2": 2.18, "asymmetry": 0.61}, "C5": {"Vzz_1e21_V_per_m2": 3.68, "asymmetry": 0.37}, "C6": {"Vzz_1e21_V_per_m2": 3.35, "asymmetry": 0.67}, "O": {"Vzz_1e21_V_per_m2": -13.8, "asymmetry": 0.55, "isotope": "17O", "quadrupole_coupling_size_MHz": 8.57, "highest_NQR_line_MHz": 2.44}, "N1": {"Vzz_1e21_V_per_m2": -6.3, "asymmetry": 0.26, "isotope": "14N", "quadrupole_coupling_size_MHz": 3.12, "highest_NQR_line_MHz": 2.54}, "N2": {"Vzz_1e21_V_per_m2": -8.61, "asymmetry": 0.24, "isotope": "14N", "quadrupole_coupling_size_MHz": 4.26, "highest_NQR_line_MHz": 3.45}, "H1": {"Vzz_1e21_V_per_m2": 2.75, "asymmetry": 0.07, "isotope": "2H", "quadrupole_coupling_size_MHz": 0.19, "highest_NQR_line_MHz": 0.146}, "H2": {"Vzz_1e21_V_per_m2": 2.77, "asymmetry": 0.07, "isotope": "2H", "quadrupole_coupling_size_MHz": 0.191, "highest_NQR_line_MHz": 0.147}, "H3": {"Vzz_1e21_V_per_m2": 3.36, "asymmetry": 0.17, "isotope": "2H", "quadrupole_coupling_size_MHz": 0.232, "highest_NQR_line_MHz": 0.184}, "H4": {"Vzz_1e21_V_per_m2": 3.28, "asymmetry": 0.16, "isotope": "2H", "quadrupole_coupling_size_MHz": 0.227, "highest_NQR_line_MHz": 0.179}, "H5": {"Vzz_1e21_V_per_m2": 2.78, "asymmetry": 0.07, "isotope": "2H", "quadrupole_coupling_size_MHz": 0.192, "highest_NQR_line_MHz": 0.147}, "H6": {"Vzz_1e21_V_per_m2": 2.81, "asymmetry": 0.06, "isotope": "2H", "quadrupole_coupling_size_MHz": 0.195, "highest_NQR_line_MHz": 0.149}, "Cl1": {"Vzz_1e21_V_per_m2": -1.39, "asymmetry": 0.17, "Vzz_axis": "at 34° to the line to its nearest atom, an H", "isotope": "35Cl", "quadrupole_coupling_size_MHz": 2.75, "highest_NQR_line_MHz": 1.38}, "Cl2": {"Vzz_1e21_V_per_m2": -2.83, "asymmetry": 0.61, "Vzz_axis": "at 70° to the line to its nearest atom, an H", "isotope": "35Cl", "quadrupole_coupling_size_MHz": 5.59, "highest_NQR_line_MHz": 2.96}}}, "ground_state": {"method": "r²SCAN+rVV10", "program": "dft", "energy_above_hull_meV_per_atom": 167, "magnetic_order": "none"}, "notes_on_the_results": {"notes": ["By Löwdin's projections, Cl1's p orbital along the axis of Vzz holds 1.89 electrons, and the two across it 1.86 each on average; Cl2's p orbital along the axis of Vzz holds 1.91 electrons, and the two across it 1.85 each on average. These counts move charge from anions to cations, so they compare only between sites with like neighbours, and to about 0.03 electron. In our tests an imbalance of under 0.2 electron followed the gradient poorly."]}, "run_times": {"this_property": ["r²SCAN+rVV10 single point with electric field gradients (36 atoms, 84 k-points): 24 s on 16 vCPUs (AMD EPYC).", "r²SCAN+rVV10 single point (36 atoms, 84 k-points): 26 s on 16 vCPUs (AMD EPYC).", "Together these used 13 vCPU-minutes."]}}